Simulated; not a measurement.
{"formula": "Ag4OF2", "space_group": "I4/mmm", "property": "plasma frequency and Fermi velocity", "method": {"name": "r²SCAN", "program": "The DFT code and BoltzTraP2 26.3.1", "known_error": "In our tests on 28 metals, its plasma frequencies missed the measured ones by 13% in the median and were mostly too high, most of all in the magnets Fe and FeSn, at 1.7 and 2.6 times the measured."}, "notes": ["BoltzTraP2 interpolated the bands from 444 irreducible k-points. The sums over the Fermi surface are at 300 K, without spin–orbit coupling. The plasma frequency is Drude's, unscreened. All electrons are taken to have one mean free path λ, which isn't calculated. Correlations that make electrons heavier are left out.", "The remaining notes are on the crystal's structure and ground state.", "r²SCAN puts Cu's and Ag's filled d levels too high, so such a compound's gap is typically 1 to 2 eV too narrow, and can close."], "caution": "Some of these results are doubtful; see the notes after them.", "structure": {"cell": {"a": 4.446, "c": 11.462}, "sites": [["Ag", "4c", 0, 0.5, 0], ["Ag", "4e", 0, 0, 0.1879], ["O", "2a", 0, 0, 0], ["F", "4e", 0, 0, 0.3698]], "relaxed_in": "r²SCAN", "starting_structure": "a calculated one from the Alexandria database"}, "values": {"plasma_frequency_eV": 0.92, "rms_fermi_velocity_1e5_m_per_s": 2.23, "resistivity_times_mean_free_path_1e-16_ohm_m2": 154, "lowest_plasma_frequency_eV": 0.82, "highest_plasma_frequency_eV": 0.97, "resistivity_times_mean_free_path_along_best_axis_1e-16_ohm_m2": 129, "resistivity_times_mean_free_path_along_worst_axis_1e-16_ohm_m2": 247}, "ground_state": {"method": "r²SCAN", "program": "dft", "energy_above_hull_meV_per_atom": 86, "magnetic_order": "none"}, "notes_on_the_results": {"notes": ["The plasma frequency is 0.97 eV in the ab plane and 0.82 along c, with a root mean square of 0.92. On their own k-mesh, these sums have 0.11 states per eV and atom at the Fermi level.", "The resistivity times λ is 129 × 10⁻¹⁶ Ω m² in the ab plane and 247 along c, with a harmonic mean of 154.", "In this method it has few carriers, whose number rests on a slight overlap of the bands, so these figures are only rough."]}, "run_times": {"this_property": ["r²SCAN single point with band energies, 2 runs (7 atoms, 400 k-points): 10 s (bands at 87 k-points) and 13 s (bands at 180 k-points) on 4 vCPUs (AMD EPYC).", "r²SCAN single point with band energies, 3 runs (7 atoms, 400 k-points): from 9 s (bands at 444 k-points) to 11 s (bands at 320 k-points) on 16 vCPUs (AMD EPYC), summing to 29 s.", "BoltzTraP2, band interpolation and Boltzmann transport, 3 runs (7 atoms, 3 bands): from 2 s (87 irreducible k-points) to 4 s (444 irreducible k-points) on 4 vCPUs (Intel Xeon), summing to 8 s.", "Together these used 9.8 vCPU-minutes."]}}